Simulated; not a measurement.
{"formula": "TiPt3Al", "space_group": "C2/c", "property": "plasma frequency and Fermi velocity", "method": {"name": "r²SCAN", "program": "The DFT code and BoltzTraP2 26.3.1", "known_error": "In our tests on 28 metals, its plasma frequencies missed the measured ones by 13% in the median and were mostly too high, most of all in the magnets Fe and FeSn, at 1.7 and 2.6 times the measured."}, "notes": ["BoltzTraP2 interpolated the bands from 453 irreducible k-points. The sums over the Fermi surface are at 300 K, without spin–orbit coupling. The plasma frequency is Drude's, unscreened. All electrons are taken to have one mean free path λ, which isn't calculated. Correlations that make electrons heavier are left out."], "values": {"plasma_frequency_eV": 3.65, "rms_fermi_velocity_1e5_m_per_s": 4.57, "resistivity_times_mean_free_path_1e-16_ohm_m2": 18.1, "lowest_plasma_frequency_eV": 2.33, "highest_plasma_frequency_eV": 5.0, "resistivity_times_mean_free_path_along_best_axis_1e-16_ohm_m2": 10.1, "resistivity_times_mean_free_path_along_worst_axis_1e-16_ohm_m2": 39.5}, "structure": {"cell": {"a": 4.6, "b": 14.582, "c": 4.595, "beta": 103.55}, "sites": [["Ti", "4e", 0, 0.1449, 0.25], ["Pt", "4e", 0, 0.56, 0.25], ["Pt", "4e", 0, 0.7505, 0.25], ["Pt", "4e", 0, 0.943, 0.25], ["Al", "4e", 0, 0.3573, 0.25]], "relaxed_in": "r²SCAN", "starting_structure": "a calculated one from the Alexandria database"}, "ground_state": {"method": "r²SCAN", "program": "dft", "energy_above_hull_meV_per_atom": 38, "magnetic_order": "none"}, "notes_on_the_results": {"notes": ["The plasma frequency is 5.00 eV at 3° from [10−1], 3.10 at 3° from [101] and 2.33 along b, with a root mean square of 3.65. On their own k-mesh, these sums have 0.37 states per eV and atom at the Fermi level.", "The resistivity times λ is 10.1 × 10⁻¹⁶ Ω m² at 4° from [10−1], 24.6 at 4° from [101] and 39.5 along b, with a harmonic mean of 18.1."]}, "run_times": {"this_property": ["r²SCAN single point with band energies, 3 runs (10 atoms, 336 k-points): from 9 s (bands at 164 k-points) to 21 s (bands at 453 k-points) on 16 vCPUs (AMD EPYC), summing to 49 s.", "BoltzTraP2, band interpolation and Boltzmann transport, 2 runs (10 atoms, 5 bands): 4 s (164 irreducible k-points) and 4 s (453 irreducible k-points) on 4 vCPUs (AMD EPYC).", "Together these used 14 vCPU-minutes."]}}